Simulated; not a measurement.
{"material": "amorphous Ta₂Ti₂O₉ on GaSb", "family": "amorphous insulators on silicon, germanium and other cubic channels", "design": {"channel": "GaSb", "host": "Ta", "guest": "Ti", "share": 0.5, "nitrogen": 0}, "what": "one periodic stack of amorphous Ta₂Ti₂O₉ and GaSb(001), with two interfaces", "formula": "Ga48Ta24Ti24O120Sb40", "method": "A stack is periodic, with two abrupt interfaces on GaSb(001), and has no native oxide, interlayer, hydrogen or fixed charge. Both of the channel's faces end in Ga. The insulator has just enough extra anions to take the electrons of the faces' cut bonds. The insulator was melted and quenched between the faces by the learned potential PET-MAD, with every mass set to 25 u, under restraints that keep the channel whole, its back bonds free of anions, the anions apart and the film unpolarised. Then r²SCAN relaxed it for up to about eight steps at one k-point, with the channel's inner planes held, and lined up the two sides by the potentials at their atoms. The insulator's edges are medians over 6 cells of the glass alone, which PET-MAD quenched and r²SCAN relaxed. They are from PBE0 with 1/ε∞ of exact exchange, in one snapshot of PET-MAD's zero-point and 300 K vibrations. The channel's edges are HSE06's at r²SCAN's lattice, with the valence edge raised as spin–orbit coupling raises r²SCAN's. The code is our DFT code, but for the channel's lattice and spin–orbit shift and the glass's ε∞, which are VASP's.", "check_against_measurements": {"summary": "This method failed its check, against internal photoemission from one group on 12 channels and photoemission from seven groups on silicon. Between channels, a change in the insulator's conduction edge over the channel's valence edge was 0.68 eV off (root mean square), where 0.5 was allowed and predicting no change gives 0.70. A change of insulator was 0.69 eV off for electrons, against 0.64, and 0.87 for holes, against 0.92. Without silica, both were about twice as far off as predicting no change. Against internal photoemission, the conduction edges of insulators other than silica lay 0.5 eV too low on silicon, on average, and 0.5 eV too high on germanium. Barriers for holes were 0.7 eV too high on average, and Al₂O₃'s and HfO₂'s on silicon 0.9 to 2.3 eV too high. Nine of the alloy channels weren't compared, SiGe among them. The channel's gap, which the barrier for electrons subtracts, is unchecked, as are the density, the permittivity and the bonds.", "properties": {}}, "caveats": ["The potential feels no long-range field, and it sets where the ions near the interface end up, and so the interface's dipole. Melting eight pairs again in r²SCAN moved their mean barriers by up to 0.7 eV, and the standard errors leave that out.", "A stack has a gap if r²SCAN gives it over 0.3 eV at its one k-point. The others are averaged in, and the mean is unsound if they are the majority.", "By our own rule, a cell is partly crystallised if its cations' strongest Bragg peak is over half a perfect crystal's. Glassy ones have 0.15 to 0.4 of it, and some lie between.", "The hybrid's gaps of these glasses can miss those of real films by about 2 eV either way. Silica's is 9.9 eV against a measured 8.9 (Afanas'ev and Stesmans, 2000)."], "this_stack": {"electron_barrier_ev": 1.279, "hole_barrier_ev": 3.355, "r2scan_gap_at_one_k_point_ev": 1.016}, "mean_of_all_stacks": {"electron_barrier_ev": 1.053, "hole_barrier_ev": 3.582, "percent_with_a_gap": 100.0}, "partly_crystallised": false, "strongest_bragg_peak_of_the_cations": 0.163, "mean_atom_of_the_channel_faces": {"bonds_to_insulator_anions": 2.0, "bonds_to_insulator_cations": 0.125, "bonds_along_the_face": 0.0, "share_with_under_four_bonds": 0.062}, "largest_force_left_ev_angstrom": 0.656, "quench_ps": 13.8, "structure_from_learned_potential": {"lattice_angstrom": [[12.272, 0.0, 0.0], [0.0, 12.272, 0.0], [0.0, 0.0, 34.318]], "sites_fractional": [["Ga", 0.9988, 0.043, 0.4867], ["Ga", 0.2832, 0.2856, 0.4428], ["Ga", 0.0106, 0.5155, 0.4493], ["Ga", 0.2736, 0.7781, 0.4398], ["Ga", 0.4678, 0.9793, 0.4445], ["Ga", 0.7426, 0.2099, 0.4373], ["Ga", 0.4953, 0.4614, 0.44], ["Ga", 0.7605, 0.7843, 0.4548], ["Sb", 0.1236, 0.38, 0.4037], ["Sb", 0.3692, 0.1258, 0.4009], ["Sb", 0.1112, 0.8782, 0.4018], ["Sb", 0.3885, 0.6255, 0.4028], ["Sb", 0.6346, 0.3592, 0.3973], ["Sb", 0.9075, 0.0977, 0.4111], ["Sb", 0.6225, 0.8754, 0.4031], ["Sb", 0.8641, 0.6275, 0.406], ["Ga", 0.002, 0.2482, 0.3606], ["Ga", 0.2428, 0.9945, 0.3579], ["Ga", 0.9974, 0.7436, 0.3588], ["Ga", 0.2514, 0.5048, 0.3593], ["Ga", 0.4958, 0.2435, 0.3558], ["Ga", 0.7543, 0.9993, 0.3604], ["Ga", 0.5026, 0.7512, 0.3568], ["Ga", 0.7541, 0.5031, 0.3578], ["Sb", 0.125, 0.125, 0.3129], ["Sb", 0.375, 0.375, 0.3129], ["Sb", 0.125, 0.625, 0.3129], ["Sb", 0.375, 0.875, 0.3129], ["Sb", 0.625, 0.125, 0.3129], ["Sb", 0.875, 0.375, 0.3129], ["Sb", 0.625, 0.625, 0.3129], ["Sb", 0.875, 0.875, 0.3129], ["Ga", 0.0, 0.0, 0.2682], ["Ga", 0.25, 0.25, 0.2682], ["Ga", 0.0, 0.5, 0.2682], ["Ga", 0.25, 0.75, 0.2682], ["Ga", 0.5, 0.0, 0.2682], ["Ga", 0.75, 0.25, 0.2682], ["Ga", 0.5, 0.5, 0.2682], ["Ga", 0.75, 0.75, 0.2682], ["Sb", 0.125, 0.375, 0.2235], ["Sb", 0.375, 0.125, 0.2235], ["Sb", 0.125, 0.875, 0.2235], ["Sb", 0.375, 0.625, 0.2235], ["Sb", 0.625, 0.375, 0.2235], ["Sb", 0.875, 0.125, 0.2235], ["Sb", 0.625, 0.875, 0.2235], ["Sb", 0.875, 0.625, 0.2235], ["Ga", 0.0, 0.25, 0.1788], ["Ga", 0.25, 0.0, 0.1788], ["Ga", 0.0, 0.75, 0.1788], ["Ga", 0.25, 0.5, 0.1788], ["Ga", 0.5, 0.25, 0.1788], ["Ga", 0.75, 0.0, 0.1788], ["Ga", 0.5, 0.75, 0.1788], ["Ga", 0.75, 0.5, 0.1788], ["Sb", 0.125, 0.125, 0.1341], ["Sb", 0.375, 0.375, 0.1341], ["Sb", 0.125, 0.625, 0.1341], ["Sb", 0.375, 0.875, 0.1341], ["Sb", 0.625, 0.125, 0.1341], ["Sb", 0.875, 0.375, 0.1341], ["Sb", 0.625, 0.625, 0.1341], ["Sb", 0.875, 0.875, 0.1341], ["Ga", 0.0028, 0.9981, 0.0896], ["Ga", 0.2417, 0.2573, 0.0883], ["Ga", 0.998, 0.4994, 0.0889], ["Ga", 0.2518, 0.7479, 0.0928], ["Ga", 0.497, 0.0055, 0.0884], ["Ga", 0.7413, 0.254, 0.088], ["Ga", 0.5033, 0.498, 0.0874], ["Ga", 0.7465, 0.7523, 0.0884], ["Sb", 0.1206, 0.3842, 0.0411], ["Sb", 0.3627, 0.1293, 0.0449], ["Sb", 0.1322, 0.8689, 0.0492], ["Sb", 0.3703, 0.6315, 0.046], ["Sb", 0.614, 0.3723, 0.0385], ["Sb", 0.8765, 0.1283, 0.0476], ["Sb", 0.6222, 0.8814, 0.0441], ["Sb", 0.8663, 0.6181, 0.0451], ["Ga", 0.9668, 0.2712, 0.0014], ["Ga", 0.2397, 0.9981, 0.0014], ["Ga", 0.0187, 0.7291, 0.0095], ["Ga", 0.2233, 0.5477, 0.9986], ["Ga", 0.433, 0.2866, 0.9985], ["Ga", 0.7381, 0.0256, 0.0036], ["Ga", 0.465, 0.7838, 0.0042], ["Ga", 0.7768, 0.4693, 0.9972], ["O", 0.3409, 0.6787, 0.7614], ["O", 0.7248, 0.9195, 0.49], ["O", 0.8037, 0.769, 0.5613], ["Ta", 0.0024, 0.2818, 0.8127], ["O", 0.291, 0.8474, 0.5526], ["O", 0.8162, 0.2345, 0.7253], ["O", 0.4423, 0.8821, 0.7301], ["O", 0.6454, 0.3125, 0.9314], ["O", 0.2473, 0.4849, 0.8094], ["Ta", 0.3093, 0.6941, 0.5427], ["O", 0.3666, 0.4029, 0.4476], ["Ti", 0.1422, 0.1893, 0.7441], ["O", 0.8083, 0.5624, 0.6077], ["O", 0.4522, 0.2256, 0.9494], ["O", 0.6298, 0.0603, 0.6332], ["Ta", 0.0518, 0.7729, 0.493], ["O", 0.2715, 0.7591, 0.693], ["O", 0.4288, 0.4674, 0.765], ["O", 0.194, 0.2313, 0.9381], ["O", 0.8473, 0.2773, 0.8028], ["O", 0.5144, 0.0179, 0.9298], ["Ti", 0.94, 0.6195, 0.7106], ["O", 0.9674, 0.8233, 0.9717], ["O", 0.0909, 0.8419, 0.7409], ["O", 0.7788, 0.8638, 0.6328], ["O", 0.1505, 0.329, 0.557], ["Ta", 0.5617, 0.1708, 0.6037], ["O", 0.0185, 0.4663, 0.5011], ["O", 0.1055, 0.6391, 0.9794], ["Ti", 0.6279, 0.7884, 0.8389], ["O", 0.2847, 0.1537, 0.848], ["Ti", 0.2098, 0.6563, 0.7267], ["O", 0.9871, 0.2631, 0.6643], ["Ta", 0.5259, 0.6126, 0.615], ["O", 0.2221, 0.9598, 0.6885], ["Ti", 0.3187, 0.7387, 0.6323], ["O", 0.0569, 0.7387, 0.5456], ["O", 0.607, 0.5934, 0.5634], ["O", 0.0666, 0.6529, 0.462], ["O", 0.5951, 0.7453, 0.8878], ["O", 0.0109, 0.2862, 0.8693], ["O", 0.5926, 0.4909, 0.6479], ["O", 0.09, 0.1184, 0.7044], ["O", 0.9683, 0.4764, 0.7206], ["O", 0.2541, 0.0194, 0.9449], ["Ti", 0.818, 0.8921, 0.5298], ["O", 0.7277, 0.9869, 0.5613], ["Ti", 0.3066, 0.0378, 0.8133], ["O", 0.1556, 0.7877, 0.6335], ["O", 0.9083, 0.7062, 0.7522], ["O", 0.1578, 0.7484, 0.8987], ["O", 0.7901, 0.9776, 0.9556], ["O", 0.8833, 0.3784, 0.9788], ["O", 0.446, 0.4759, 0.5969], ["O", 0.4223, 0.0672, 0.6931], ["Ti", 0.2801, 0.2931, 0.8368], ["O", 0.0985, 0.0643, 0.9902], ["O", 0.87, 0.0838, 0.6297], ["Ta", 0.0138, 0.1038, 0.6522], ["O", 0.648, 0.1335, 0.9848], ["O", 0.1079, 0.927, 0.4916], ["O", 0.635, 0.9315, 0.8462], ["O", 0.4155, 0.6432, 0.6537], ["Ta", 0.3808, 0.946, 0.927], ["Ta", 0.1107, 0.6157, 0.9185], ["O", 0.2505, 0.5205, 0.717], ["O", 0.6813, 0.6931, 0.4871], ["O", 0.4259, 0.7092, 0.5847], ["O", 0.228, 0.2957, 0.7228], ["O", 0.3865, 0.871, 0.6388], ["Ti", 0.4111, 0.8083, 0.7732], ["Ta", 0.6239, 0.6496, 0.93], ["O", 0.9642, 0.8812, 0.8104], ["O", 0.0243, 0.117, 0.818], ["O", 0.4278, 0.2627, 0.7431], ["Ta", 0.3448, 0.3944, 0.7234], ["O", 0.927, 0.9868, 0.5282], ["O", 0.2894, 0.3684, 0.8836], ["O", 0.3432, 0.9047, 0.4635], ["O", 0.082, 0.4249, 0.9319], ["Ta", 0.6884, 0.4305, 0.901], ["Ta", 0.1144, 0.8512, 0.6845], ["O", 0.5726, 0.1394, 0.5515], ["O", 0.0083, 0.9452, 0.6675], ["O", 0.2448, 0.5405, 0.9431], ["O", 0.5596, 0.5256, 0.9077], ["Ti", 0.0141, 0.7709, 0.7796], ["O", 0.6261, 0.3019, 0.6139], ["O", 0.1632, 0.2815, 0.8036], ["Ta", 0.5294, 0.408, 0.8095], ["Ti", 0.3646, 0.9276, 0.6862], ["O", 0.1265, 0.6521, 0.7758], ["O", 0.2367, 0.554, 0.5277], ["O", 0.693, 0.1552, 0.4822], ["O", 0.4835, 0.5425, 0.8299], ["O", 0.9, 0.8003, 0.4851], ["O", 0.0412, 0.0261, 0.902], ["O", 0.7584, 0.5836, 0.8822], ["O", 0.1046, 0.1109, 0.6133], ["Ta", 0.7279, 0.2347, 0.7698], ["O", 0.6226, 0.1461, 0.7367], ["O", 0.4361, 0.674, 0.5094], ["O", 0.7493, 0.7441, 0.95], ["Ti", 0.9646, 0.3356, 0.917], ["O", 0.3438, 0.9653, 0.8716], ["Ta", 0.8688, 0.6787, 0.8649], ["O", 0.6382, 0.3584, 0.7723], ["O", 0.057, 0.5419, 0.5853], ["O", 0.8872, 0.8242, 0.887], ["Ti", 0.7141, 0.054, 0.851], ["Ti", 0.7583, 0.9965, 0.6156], ["O", 0.1476, 0.915, 0.8473], ["O", 0.2376, 0.6582, 0.5918], ["O", 0.4314, 0.2338, 0.6189], ["O", 0.5168, 0.0068, 0.4934], ["Ta", 0.8517, 0.8479, 0.9399], ["O", 0.3045, 0.6879, 0.8392], ["Ti", 0.7453, 0.5264, 0.6507], ["Ti", 0.8014, 0.7237, 0.6103], ["O", 0.9525, 0.7208, 0.6218], ["Ta", 0.004, 0.9931, 0.8476], ["O", 0.2257, 0.0841, 0.7736], ["Ta", 0.237, 0.3753, 0.934], ["Ti", 0.1808, 0.1966, 0.5282], ["Ti", 0.2578, 0.9294, 0.5101], ["O", 0.9818, 0.6568, 0.8286], ["O", 0.3796, 0.8916, 0.9825], ["O", 0.819, 0.6264, 0.6823], ["O", 0.4396, 0.0616, 0.7891], ["O", 0.8382, 0.3881, 0.8991], ["O", 0.8546, 0.0262, 0.8603], ["Ta", 0.2657, 0.8212, 0.8635], ["O", 0.1309, 0.5444, 0.8704], ["O", 0.6561, 0.1366, 0.8885], ["O", 0.3256, 0.3807, 0.9804], ["Ta", 0.5857, 0.1636, 0.9372], ["O", 0.3175, 0.8786, 0.8065], ["O", 0.0614, 0.1686, 0.5008], ["O", 0.2661, 0.2534, 0.494], ["Ta", 0.9175, 0.3358, 0.7033], ["O", 0.2269, 0.7554, 0.4936], ["O", 0.9848, 0.2132, 0.9496], ["O", 0.6326, 0.3878, 0.8507], ["O", 0.4129, 0.3916, 0.6768], ["O", 0.4255, 0.3067, 0.8215], ["Ta", 0.5763, 0.6132, 0.5121], ["O", 0.7151, 0.5258, 0.9529], ["O", 0.6541, 0.6837, 0.6317], ["O", 0.807, 0.4038, 0.6745], ["Ta", 0.4757, 0.1232, 0.74], ["Ti", 0.0746, 0.6924, 0.5974], ["O", 0.566, 0.4812, 0.4875], ["O", 0.0745, 0.6795, 0.6953], ["Ti", 0.3559, 0.5818, 0.805], ["O", 0.6959, 0.1243, 0.8054], ["O", 0.0118, 0.4392, 0.8098], ["O", 0.0117, 0.272, 0.7523], ["O", 0.2518, 0.0595, 0.5315], ["Ti", 0.6404, 0.0508, 0.5133], ["O", 0.5266, 0.7637, 0.8005], ["Ti", 0.4918, 0.3778, 0.6299], ["O", 0.9594, 0.6319, 0.9114], ["O", 0.7639, 0.7394, 0.8292], ["Ti", 0.1035, 0.547, 0.8183], ["Ta", 0.116, 0.47, 0.5425], ["O", 0.3572, 0.8006, 0.9101], ["Ti", 0.1046, 0.1067, 0.9412], ["O", 0.5275, 0.6972, 0.9666]]}, "structure_after_r2scan": {"lattice_angstrom": [[12.272, 0.0, 0.0], [0.0, 12.272, 0.0], [0.0, 0.0, 34.318]], "sites_fractional": [["Ga", 0.9953, 0.053, 0.4829], ["Ga", 0.2803, 0.2807, 0.4366], ["Ga", 0.0157, 0.5203, 0.4491], ["Ga", 0.2672, 0.7818, 0.4403], ["Ga", 0.4654, 0.9833, 0.4424], ["Ga", 0.7466, 0.2276, 0.4394], ["Ga", 0.4886, 0.4684, 0.4364], ["Ga", 0.7701, 0.7543, 0.4505], ["Sb", 0.1218, 0.3843, 0.4024], ["Sb", 0.3663, 0.12, 0.3971], ["Sb", 0.108, 0.878, 0.4013], ["Sb", 0.3857, 0.6349, 0.4032], ["Sb", 0.6343, 0.3638, 0.3971], ["Sb", 0.901, 0.1093, 0.4112], ["Sb", 0.6294, 0.8756, 0.4076], ["Sb", 0.8707, 0.6186, 0.4029], ["Ga", 0.0011, 0.2511, 0.3598], ["Ga", 0.2393, 0.9902, 0.3561], ["Ga", 0.9994, 0.7444, 0.3572], ["Ga", 0.2546, 0.5066, 0.3593], ["Ga", 0.4962, 0.2446, 0.3557], ["Ga", 0.7534, 0.0002, 0.361], ["Ga", 0.5079, 0.7568, 0.358], ["Ga", 0.7516, 0.4998, 0.3558], ["Sb", 0.125, 0.125, 0.3129], ["Sb", 0.375, 0.375, 0.3129], ["Sb", 0.125, 0.625, 0.3129], ["Sb", 0.375, 0.875, 0.3129], ["Sb", 0.625, 0.125, 0.3129], ["Sb", 0.875, 0.375, 0.3129], ["Sb", 0.625, 0.625, 0.3129], ["Sb", 0.875, 0.875, 0.3129], ["Ga", 0.0, 0.0, 0.2682], ["Ga", 0.25, 0.25, 0.2682], ["Ga", 0.0, 0.5, 0.2682], ["Ga", 0.25, 0.75, 0.2682], ["Ga", 0.5, 0.0, 0.2682], ["Ga", 0.75, 0.25, 0.2682], ["Ga", 0.5, 0.5, 0.2682], ["Ga", 0.75, 0.75, 0.2682], ["Sb", 0.125, 0.375, 0.2235], ["Sb", 0.375, 0.125, 0.2235], ["Sb", 0.125, 0.875, 0.2235], ["Sb", 0.375, 0.625, 0.2235], ["Sb", 0.625, 0.375, 0.2235], ["Sb", 0.875, 0.125, 0.2235], ["Sb", 0.625, 0.875, 0.2235], ["Sb", 0.875, 0.625, 0.2235], ["Ga", 0.0, 0.25, 0.1788], ["Ga", 0.25, 0.0, 0.1788], ["Ga", 0.0, 0.75, 0.1788], ["Ga", 0.25, 0.5, 0.1788], ["Ga", 0.5, 0.25, 0.1788], ["Ga", 0.75, 0.0, 0.1788], ["Ga", 0.5, 0.75, 0.1788], ["Ga", 0.75, 0.5, 0.1788], ["Sb", 0.125, 0.125, 0.1341], ["Sb", 0.375, 0.375, 0.1341], ["Sb", 0.125, 0.625, 0.1341], ["Sb", 0.375, 0.875, 0.1341], ["Sb", 0.625, 0.125, 0.1341], ["Sb", 0.875, 0.375, 0.1341], ["Sb", 0.625, 0.625, 0.1341], ["Sb", 0.875, 0.875, 0.1341], ["Ga", 0.0018, 0.9986, 0.0905], ["Ga", 0.2433, 0.2568, 0.0888], ["Ga", 0.9966, 0.5017, 0.0898], ["Ga", 0.2548, 0.7462, 0.092], ["Ga", 0.4969, 0.0056, 0.0901], ["Ga", 0.7387, 0.2558, 0.0885], ["Ga", 0.5025, 0.4986, 0.0875], ["Ga", 0.7478, 0.7516, 0.09], ["Sb", 0.1182, 0.384, 0.0422], ["Sb", 0.3667, 0.1291, 0.0451], ["Sb", 0.128, 0.8664, 0.0495], ["Sb", 0.3741, 0.6309, 0.0438], ["Sb", 0.6152, 0.3751, 0.0378], ["Sb", 0.8708, 0.126, 0.0488], ["Sb", 0.6275, 0.8849, 0.0473], ["Sb", 0.866, 0.6205, 0.0454], ["Ga", 0.9627, 0.2698, 0.0048], ["Ga", 0.2264, 0.0097, 0.0064], ["Ga", 0.0089, 0.7364, 0.0076], ["Ga", 0.2161, 0.5476, 0.0015], ["Ga", 0.4402, 0.2846, 0.9992], ["Ga", 0.7342, 0.0252, 0.0032], ["Ga", 0.4872, 0.7782, 0.0059], ["Ga", 0.7787, 0.4735, 0.9974], ["O", 0.3367, 0.673, 0.7654], ["O", 0.6991, 0.9464, 0.5002], ["O", 0.7919, 0.7762, 0.562], ["Ta", 0.9877, 0.2667, 0.8212], ["O", 0.2988, 0.8587, 0.5504], ["O", 0.8061, 0.2246, 0.7292], ["O", 0.4246, 0.9074, 0.7376], ["O", 0.6493, 0.3151, 0.9341], ["O", 0.2407, 0.4667, 0.8135], ["Ta", 0.3084, 0.704, 0.5414], ["O", 0.3714, 0.3902, 0.4263], ["Ti", 0.1392, 0.1815, 0.7539], ["O", 0.7964, 0.5592, 0.6094], ["O", 0.4528, 0.2328, 0.9482], ["O", 0.626, 0.0536, 0.6403], ["Ta", 0.0379, 0.7859, 0.4937], ["O", 0.2674, 0.7424, 0.6947], ["O", 0.4237, 0.4532, 0.7681], ["O", 0.1818, 0.2227, 0.9387], ["O", 0.8345, 0.2684, 0.808], ["O", 0.505, 0.0271, 0.9274], ["Ti", 0.9356, 0.6046, 0.7128], ["O", 0.9552, 0.8303, 0.9703], ["O", 0.1079, 0.8092, 0.7456], ["O", 0.781, 0.8549, 0.6387], ["O", 0.1573, 0.3311, 0.5557], ["Ta", 0.5642, 0.1659, 0.6098], ["O", 0.0272, 0.4656, 0.4997], ["O", 0.1001, 0.6402, 0.9807], ["Ti", 0.624, 0.793, 0.8402], ["O", 0.282, 0.1526, 0.8547], ["Ti", 0.2072, 0.6448, 0.7305], ["O", 0.9992, 0.2492, 0.6745], ["Ta", 0.5226, 0.6088, 0.6139], ["O", 0.2151, 0.9477, 0.6911], ["Ti", 0.3143, 0.7326, 0.634], ["O", 0.0444, 0.7535, 0.5465], ["O", 0.5961, 0.5828, 0.5621], ["O", 0.0545, 0.6625, 0.4644], ["O", 0.5769, 0.735, 0.8843], ["O", 0.0014, 0.2771, 0.8763], ["O", 0.5958, 0.4937, 0.6496], ["O", 0.0857, 0.0978, 0.7171], ["O", 0.9648, 0.4647, 0.7265], ["O", 0.2463, 0.0093, 0.9508], ["Ti", 0.8042, 0.9107, 0.5339], ["O", 0.7473, 0.001, 0.5728], ["Ti", 0.3083, 0.0323, 0.8225], ["O", 0.146, 0.7808, 0.6366], ["O", 0.9068, 0.6968, 0.7533], ["O", 0.1551, 0.7376, 0.9018], ["O", 0.7841, 0.9837, 0.9548], ["O", 0.8826, 0.3768, 0.9788], ["O", 0.4449, 0.4641, 0.6004], ["O", 0.4128, 0.0692, 0.693], ["Ti", 0.2716, 0.2903, 0.8418], ["O", 0.0896, 0.0768, 0.9954], ["O", 0.8688, 0.0784, 0.6433], ["Ta", 0.0136, 0.0854, 0.665], ["O", 0.6393, 0.1312, 0.9849], ["O", 0.1043, 0.9354, 0.4903], ["O", 0.6111, 0.9346, 0.8516], ["O", 0.4099, 0.6346, 0.6529], ["Ta", 0.3779, 0.9444, 0.9323], ["Ta", 0.1061, 0.6047, 0.922], ["O", 0.2496, 0.5095, 0.7211], ["O", 0.6795, 0.6828, 0.485], ["O", 0.4219, 0.7055, 0.5847], ["O", 0.2179, 0.287, 0.7288], ["O", 0.3805, 0.8643, 0.6417], ["Ti", 0.4035, 0.8067, 0.7766], ["Ta", 0.6483, 0.6615, 0.9269], ["O", 0.9663, 0.8765, 0.807], ["O", 0.9977, 0.1015, 0.8285], ["O", 0.4159, 0.2415, 0.7475], ["Ta", 0.3412, 0.3795, 0.7281], ["O", 0.9198, 0.9934, 0.523], ["O", 0.2859, 0.3638, 0.8882], ["O", 0.3426, 0.9076, 0.463], ["O", 0.0774, 0.4212, 0.9364], ["Ta", 0.6856, 0.4341, 0.9032], ["Ta", 0.1116, 0.833, 0.6887], ["O", 0.5668, 0.1393, 0.5572], ["O", 0.9977, 0.9254, 0.6791], ["O", 0.2412, 0.5321, 0.9465], ["O", 0.5668, 0.5332, 0.9126], ["Ti", 0.0123, 0.75, 0.7828], ["O", 0.6297, 0.2975, 0.6199], ["O", 0.148, 0.2642, 0.8106], ["Ta", 0.523, 0.3975, 0.8133], ["Ti", 0.3589, 0.9322, 0.6877], ["O", 0.1212, 0.6287, 0.7792], ["O", 0.2412, 0.5599, 0.5267], ["O", 0.6963, 0.1839, 0.4857], ["O", 0.4761, 0.5371, 0.8312], ["O", 0.8858, 0.8069, 0.4838], ["O", 0.0105, 0.9988, 0.9147], ["O", 0.7531, 0.5832, 0.8797], ["O", 0.1048, 0.0813, 0.6267], ["Ta", 0.7224, 0.2121, 0.774], ["O", 0.6075, 0.1243, 0.7437], ["O", 0.4363, 0.6858, 0.5088], ["O", 0.7798, 0.7657, 0.9225], ["Ti", 0.9535, 0.3385, 0.9234], ["O", 0.3338, 0.96, 0.8756], ["Ta", 0.8684, 0.6838, 0.8708], ["O", 0.6269, 0.3321, 0.7776], ["O", 0.0591, 0.5461, 0.5828], ["O", 0.9479, 0.8202, 0.8821], ["Ti", 0.7103, 0.041, 0.8556], ["Ti", 0.7594, 0.9926, 0.6257], ["O", 0.1419, 0.9138, 0.8541], ["O", 0.2315, 0.6727, 0.5897], ["O", 0.4347, 0.2303, 0.6242], ["O", 0.5047, 0.0506, 0.4873], ["Ta", 0.8814, 0.8918, 0.93], ["O", 0.2969, 0.6774, 0.8425], ["Ti", 0.7504, 0.5052, 0.6528], ["Ti", 0.7894, 0.7242, 0.6102], ["O", 0.9429, 0.7138, 0.6207], ["Ta", 0.9948, 0.9621, 0.8515], ["O", 0.2286, 0.0788, 0.781], ["Ta", 0.2323, 0.3664, 0.9386], ["Ti", 0.1867, 0.2084, 0.5226], ["Ti", 0.2557, 0.937, 0.5083], ["O", 0.975, 0.65, 0.8309], ["O", 0.4057, 0.8838, 0.9818], ["O", 0.8124, 0.6099, 0.6849], ["O", 0.4386, 0.0562, 0.7989], ["O", 0.8379, 0.3958, 0.9002], ["O", 0.8396, 0.9867, 0.8736], ["Ta", 0.2631, 0.8108, 0.8689], ["O", 0.128, 0.5338, 0.8735], ["O", 0.6562, 0.1434, 0.887], ["O", 0.321, 0.3675, 0.9836], ["Ta", 0.5838, 0.1659, 0.9368], ["O", 0.314, 0.8686, 0.8122], ["O", 0.066, 0.1764, 0.4966], ["O", 0.2704, 0.2737, 0.4893], ["Ta", 0.9187, 0.3214, 0.7103], ["O", 0.219, 0.7629, 0.4941], ["O", 0.9712, 0.2063, 0.9529], ["O", 0.6264, 0.3863, 0.8541], ["O", 0.4148, 0.3834, 0.6824], ["O", 0.419, 0.2992, 0.8268], ["Ta", 0.5696, 0.6101, 0.5107], ["O", 0.7338, 0.5387, 0.9523], ["O", 0.6387, 0.6976, 0.6269], ["O", 0.8183, 0.385, 0.6746], ["Ta", 0.4614, 0.0995, 0.7454], ["Ti", 0.066, 0.6946, 0.5968], ["O", 0.5425, 0.4801, 0.4867], ["O", 0.0689, 0.6617, 0.6965], ["Ti", 0.3457, 0.5707, 0.809], ["O", 0.7243, 0.0868, 0.8057], ["O", 0.9998, 0.4248, 0.8159], ["O", 0.0011, 0.2579, 0.7595], ["O", 0.2542, 0.0716, 0.5266], ["Ti", 0.6262, 0.078, 0.5118], ["O", 0.5287, 0.7697, 0.7983], ["Ti", 0.4941, 0.3739, 0.6352], ["O", 0.9559, 0.6178, 0.9138], ["O", 0.7672, 0.7604, 0.836], ["Ti", 0.0936, 0.5311, 0.8227], ["Ta", 0.1228, 0.4722, 0.5412], ["O", 0.3561, 0.7965, 0.9128], ["Ti", 0.0874, 0.1039, 0.9456], ["O", 0.575, 0.7162, 0.9685]]}, "definitions": "The barrier for holes is the channel's valence edge less the insulator's, and that for electrons is the insulator's conduction edge less the channel's. By our own rule, the glass's valence edge passes over one filled level for every 20 anions, which in oxides usually puts it 0.2 to 0.7 eV under the highest, and with nitrogen can put it further. Its conduction edge passes over up to as many empty levels that are spread over fewer than ten atoms.", "run_times": ["r²SCAN and HSE06 on the channel's crystal in our DFT code (8 atoms): 64 s on 16 vCPUs (AMD EPYC).", "melt, quench and vibrations of the glass with PET-MAD, 6 runs (104 atoms): 1,567 to 2,513 s each on 4 vCPUs (AMD EPYC).", "r²SCAN relaxation of the glass in our DFT code, 6 runs (104 atoms): 155 to 322 s each on 16 vCPUs (AMD EPYC, Intel Xeon).", "levels of the glass in our DFT code, once with HSE06 and twice with dielectric-dependent PBE0, 6 runs (104 atoms): 269 to 443 s each on 16 vCPUs (AMD EPYC, Intel Xeon).", "melt and quench of the insulator on the channel with PET-MAD, 10 runs (256 atoms): 718 to 1,366 s each on 16 vCPUs (AMD EPYC, Intel Xeon).", "r²SCAN relaxation of the stack in our DFT code, 10 runs (256 atoms): 258 to 1,908 s each on 16 vCPUs (AMD EPYC, Intel Xeon)."]}